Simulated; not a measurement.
{"formula": "Sm", "space_group": "R-3m", "property": "relaxed structure and ground state", "method": {"name": "r²SCAN", "program": "VASP 6.6.1", "in_general": "The crystal is relaxed with density functional theory in VASP, a plane-wave PAW code, using r²SCAN, a meta-GGA functional, with spin. DFT starts from a learned potential's guess (PET-MAD or PET-OMat) where that lies near the starting structure, and from the starting structure too where the guess goes far. A few collinear magnetic orders are tried wherever a moment survives, and the relaxation keeps the starting symmetry unless such an order lowers it. All this is at 0 K, for perfectly ordered crystals, without zero-point energy, spin–orbit coupling, a Hubbard U or long-range dispersion forces. VASP gives the energies, forces and stresses, and our own optimiser moves the atoms and the cell, with the stress corrected for the finite cutoff.", "caveats": ["Holding 4f in the core leaves false steps in formation energy. Beyond La's own error against measurement, our sesquioxides in plain r²SCAN are bound too weakly by 0.4 eV for each Pr, 0.2 for Nd and 0.1 for Sm, Gd or Lu, and too strongly by 0.1 for Tb to Er and 0.25 for Tm.", "The steps are smaller in halides and alloys. The energy above competing phases mostly cancels these steps. A frozen 4f shell overstates the lanthanides' contraction. In our r²SCAN tests against measured cells, insulators' volumes were typically 2% too large with Pr or Nd and 1 to 2% too small with Dy to Tm, against 0.5% too large with Y, La or Lu.", "Our PAW files hold the 4f electrons of Sm in the core, as those of a trivalent ion, so its 4f moments and levels are left out unless a method treats that shell by name."]}, "notes": ["Sm is calculated as trivalent, with its 4f electrons held in the core, so their moment and levels are left out.", "Holding 4f in the core leaves false steps in formation energy. Beyond La's own error against measurement, our sesquioxides in plain r²SCAN are bound too weakly by 0.4 eV for each Pr, 0.2 for Nd and 0.1 for Sm, Gd or Lu, and too strongly by 0.1 for Tb to Er and 0.25 for Tm. The steps are smaller in halides and alloys. The energy above competing phases mostly cancels these steps. A frozen 4f shell overstates the lanthanides' contraction. In our r²SCAN tests against measured cells, insulators' volumes were typically 2% too large with Pr or Nd and 1 to 2% too small with Dy to Tm, against 0.5% too large with Y, La or Lu."], "values": {"volume_Å3_per_atom": 34.51, "density_g_per_cm3": 7.23, "formation_energy_eV_per_atom": -0.001, "band_gap_eV": 0.0, "magnetic_order_without_4f_moments": "antiferromagnetic", "net_spin_moment_without_4f_moments_μB_per_formula_unit": 0.0, "largest_atomic_spin_moment_without_4f_moments_μB": 0.22}, "structure": {"cell": {"a": 3.681, "c": 26.466}, "sites": [["Sm", "3a", 0, 0, 0], ["Sm", "6c", 0, 0, 0.2225]], "relaxed_in": "r²SCAN", "starting_structure": "a measured one from the Crystallography Open Database", "before_relaxation": {"space_group": "R-3m", "cell": {"a": 3.621, "c": 26.249}, "sites": [["Sm", "3a", 0, 0, 0], ["Sm", "6c", 0, 0, 0.2222]]}}, "measured": ["Measured at an unlisted temperature: a = 3.621 Å and c = 26.249 Å (Daane et al., Acta Crystallographica, 1954; COD 9014498). The relaxed volume is 4.2% larger. In the measured cell, the relaxed fractional coordinates put every atom within 0.01 Å of its measured place."], "notes_on_the_results": {"notes": ["Relaxed Sm: space group R-3m, 3 atoms in the primitive cell, 34.51 Å³ per atom, 7.23 g/cm³", "Neighbours: Sm1 has 12 Sm (6 at 3.62 and 6 at 3.68 Å) [cuboctahedron]. Sm2 has 12 Sm (3 at 3.62, 3 at 3.64 and 6 at 3.68 Å) [anticuboctahedron].", "Formation energy: −0.001 eV per atom, from rhombohedral Sm (space group R-3m, with weak antiferromagnetic 5d moments in r²SCAN; another order or stacking of that metal may lie slightly lower).", "Magnetism: antiferromagnetic, with no net moment. Spins are opposed in all of the Sm2–Sm2 pairs at 3.64 Å and in none at 3.68 Å. The spins form alternating (001) layers, 3.0 to 5.9 Å apart. The moments within atomic spheres, whose radii are about 0.4 of each atom's shortest bond and so grow with it, are Sm2 ±0.22 μB. DFT often gives a metal weak moments that the real one lacks, so these may not be real. Sm's 4f moment is left out, since its 4f electrons are held in the core.", "This is the lowest state found from six collinear starts. On the structure relaxed from parallel spins, rougher runs with fewer k-points give the states these energies in meV per magnetic atom, by the share of Sm2–Sm2 pairs that are opposed: this order (all at 3.62 Å and none at 3.67 Å), −18.4; no moments, 0. With each relaxed and with the full k-points, this state lies 22 meV per magnetic atom below the state without moments. The atoms that count as magnetic here are 2/3 of the Sm.", "Band gap (r²SCAN): none, so it is a metal. The density of states at the Fermi level, averaged over about 0.1 eV, is 1.08 per eV per atom."]}, "run_times": {"this_calculation": ["VASP, r²SCAN single point, 6 runs (3 atoms, light settings): from 27 s (338 k-points) to 95 s (338 k-points, spin-polarised) on 4 vCPUs (AMD EPYC), summing to 6.3 min.", "VASP, r²SCAN single point, 2 runs (6 atoms, 196 k-points, spin-polarised, light settings): 94 s to 3.1 min each on 16 vCPUs (Intel Xeon).", "The learned potential PET-OMat, finite-difference Hessian to precondition DFT's relaxation, 4 runs (3 atoms): 9 to 12 s each on 4 vCPUs (Intel Xeon), summing to 40 s.", "VASP, r²SCAN relaxation (3 atoms, 242 k-points, 4 steps): 2.2 min on 4 vCPUs (AMD EPYC).", "VASP, r²SCAN relaxation, 3 runs (3 atoms): from 93 s (242 k-points, spin-polarised, 3 steps) to 5.3 min (1,058 k-points, spin-polarised, 4 steps) on 16 vCPUs, summing to 9.4 min.", "VASP, r²SCAN single point with band energies (3 atoms, 1,058 k-points, bands at 126 k-points, spin-polarised): 1.8 min on 16 vCPUs (AMD EPYC).", "Together these used 4.8 vCPU-hours."]}}